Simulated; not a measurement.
{"formula": "ScCu3Zn9", "space_group": "C2/m", "property": "relaxed structure and formation energy", "method": {"name": "r²SCAN", "program": "dft", "known_error": "On alloys and other crystals with few anions or none in our tests, it missed measured formation enthalpies by 0.05 eV per atom and volumes by 1.5% on average. Its competing phases and elements may have used any of our builds. Put on one zero, their energies agreed within 0.13 meV per atom in nine of ten, but about one magnetic run in fifty ended in another state."}, "notes": ["A learned potential took the relaxation's first steps, and DFT finished it. No distortion of lower symmetry was looked for, except any that an order of spins or orbitals brings, so the crystal may be unstable against one.", "The hull is built from a list of measured and predicted phases of these elements, in the same method. Most of those were relaxed by a learned potential and then loosely by DFT, which in a few left the potential's cell as it was.", "In our tests the cohesive energies of 22 transition metals missed by 0.4 eV per atom on average, and a compound carries its elements' errors in proportion.", "The states at the Fermi level are averaged over about 0.1 eV.", "A label such as Cu1 counts that element's sites, in the structure's order.", "The formation energy is relative to hcp Sc (ferromagnetic in r²SCAN, unlike the real metal; the moments lower that metal by about 40 meV per Sc atom), fcc Cu and hcp Zn.", "Our list of phases has no other structure of this formula, so none was compared."], "structure": {"cell": {"a": 4.889, "b": 12.213, "c": 6.567, "beta": 111.92}, "sites": [["Sc", "2a", 0, 0, 0], ["Cu", "2c", 0, 0, 0.5], ["Cu", "4e", 0.25, 0.25, 0], ["Zn", "2d", 0, 0.5, 0.5], ["Zn", "8j", 0.1093, 0.3919, 0.2123], ["Zn", "8j", 0.1659, 0.1752, 0.3434]], "relaxed_in": "r²SCAN", "before_relaxation": {"source": "a calculated one from the Alexandria database", "space_group": "C2/m", "cell": {"a": 4.919, "b": 12.422, "c": 6.691, "beta": 111.3}, "sites": [["Sc", "2a", 0, 0, 0], ["Cu", "2c", 0, 0, 0.5], ["Cu", "4e", 0.25, 0.25, 0], ["Zn", "2d", 0, 0.5, 0.5], ["Zn", "8j", 0.1092, 0.3925, 0.2107], ["Zn", "8j", 0.1658, 0.1754, 0.3415]]}}, "values": {"formation_energy_eV_per_atom": -0.199, "energy_above_hull_meV_per_atom": 0, "cohesive_energy_eV_per_atom": 2.43, "band_gap_eV": 0.0, "states_at_fermi_level_per_eV_per_atom": 0.39, "unenhanced_sommerfeld_coefficient_mJ_per_K2_per_mol_of_atoms": 0.92, "density_g_per_cm3": 7.52, "volume_Å3_per_atom": 13.99, "magnetic_order": "none", "dimensions_of_bonding": 3, "is_polar": false, "nearest_neighbours_Å": {"Cu–Cu": 2.44, "Cu–Zn": 2.44, "Sc–Zn": 2.99}, "neighbours": {"Sc": "14 Zn at 2.99 to 3.28 Å and 6 Cu (2 at 3.28 and 4 at 3.29 Å)", "Cu1": "10 Zn (2 at 2.44, 4 at 2.50 and 4 at 2.63 Å) and 2 Sc at 3.28 Å [icosahedron]", "Cu2": "2 Cu at 2.44 Å, 8 Zn at 2.48 to 2.60 Å and 2 Sc at 3.29 Å [icosahedron]", "Zn1": "2 Cu at 2.44 Å, 8 Zn (4 at 2.52 and 4 at 2.66 Å) and 2 Sc at 3.28 Å [icosahedron]", "Zn2": "3 Cu (1 at 2.48, 1 at 2.49 and 1 at 2.50 Å), 7 Zn at 2.52 to 2.83 Å and 2 Sc at 3.05 and 3.08 Å [distorted icosahedron]", "Zn3": "3 Cu (1 at 2.58, 1 at 2.60 and 1 at 2.63 Å), 10 Zn at 2.64 to 3.14 Å and 1 Sc at 2.99 Å"}, "lowest_mixture_of_other_formulas": [{"formula": "ScCu4Zn8", "space_group": "I4/mmm", "share_of_atoms": 0.361, "formation_energy_eV_per_atom": -0.201, "structure_is_from": "Alexandria"}, {"formula": "Sc3Zn17", "space_group": "Im-3", "share_of_atoms": 0.328, "formation_energy_eV_per_atom": -0.263, "structure_is_from": "the Materials Project"}, {"formula": "Cu5Zn8", "space_group": "I-43m", "share_of_atoms": 0.311, "formation_energy_eV_per_atom": -0.126, "structure_is_from": "the Materials Project"}], "energy_above_that_mixture_meV_per_atom": -2}, "notes_on_the_results": {"notes": ["The relaxed crystal is itself among the listed phases, one from Alexandria.", "No lower state came from starting with parallel or opposed spins."]}, "run_times": {"relaxation_and_ground_state": ["The learned potential PET-MAD, first guess at the structure, which DFT may not use (13 atoms): 11 s on 4 vCPUs (AMD EPYC).", "r²SCAN single point, 2 runs (13 atoms): 20 s (48 k-points, spin-polarised) and 23 s (192 k-points, light settings) on 4 vCPUs (AMD EPYC).", "r²SCAN single point, 8 runs: from 12 s (13 atoms, 192 k-points, spin-polarised, light settings) to 41 s (26 atoms, 96 k-points, spin-polarised, light settings) on 16 vCPUs (AMD EPYC), summing to 3.1 min.", "r²SCAN relaxation, 2 runs (13 atoms): 17 s (240 k-points, 5 steps) and 24 s (480 k-points, 4 steps) on 16 vCPUs (AMD EPYC).", "r²SCAN single point with band energies (13 atoms, 288 k-points, bands at 368 k-points): 26 s on 16 vCPUs (AMD EPYC).", "Together these used 71 vCPU-minutes."]}}